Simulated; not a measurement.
{"pair": "Cr–Os", "atomic_numbers": [24, 76], "series": ["Short-range repulsion between Cr and another atom", "Short-range repulsion between Os and another atom"], "about": "The energy of two neutral atoms as they're pushed together, over that of the separate atoms in the same method. It sets how an ion scatters and slows in plasma etching, sputtering and implantation. Each value is that of the lowest electronic state found with the nuclei at rest. A real collision can be too fast to stay in that state, and can eject electrons, and in a solid the neighbours change the last few eV.", "method": "All-electron calculations in PySCF, spin-unrestricted, with scalar relativity (spin-free X2C), Gaussian nuclei, density fitting and no spin–orbit coupling. The basis is Dyall's uncontracted all-electron triple-zeta one, to which we added even-tempered diffuse functions, and d and f functions in its gaps. It has no counterpoise correction. Of the functionals, r²SCAN is the main one, and only ωB97M-V has a term for dispersion.", "search": "At each distance r²SCAN searched the spins and the numbers of filled σ, π, δ and φ orbitals, in the like double-zeta basis, with real orbitals and the symmetry C2v. It moved one electron at a time, tried the neighbouring distances' configurations and orbitals, and tried opposite spins on the two atoms. The other methods ranked up to twelve of its configurations within 2 eV of its lowest, in that basis. Its own lowest few and each of theirs were then run in the triple-zeta basis, where each method gives its lowest. They all start from r²SCAN's orbitals, so they can miss a state that it puts higher or lacks, as where Hartree–Fock would part the two spins further, or slide into another of the same symmetry. No solution's stability was tested, so one may be a saddle point, and too high. For each free atom, up to eight within 2 eV were run in every method. A d-block atom was also run from every high-spin filling of its s and d orbitals, and of their hybrids. Under about 100 eV, Hartree–Fock then made a like search of its own for the pair, and gives the lower of its two results. MP2 and CCSD(T) weren't run on that search's states.", "correlated_methods": "CCSD(T) is unrestricted MP2 in the triple-zeta basis, plus the difference between CCSD(T) and MP2 in the double-zeta one, without its highest empty orbitals. For the pair it's the lowest over the configurations that are lowest in r²SCAN, ωB97M-V or MP2. A run with an amplitude over 0.6 has broken down, and isn't counted, for the pair or for an atom. CCSD(T) also needs the same Hartree–Fock determinant in both bases. So under 100 eV it isn't given where a jump in the difference between their MP2 correlation energies suggests otherwise, as at about 0.2% of points. MP2 and CCSD(T) correlate the outer 44 of the 100 electrons, and are given only at distances where a gap still lies between those and the rest. In MP2 tests of four heavy pairs that freeze shallow shells, that raised the repulsion by up to 4% at 20 to 110 eV, and by up to 16% at a few eV.", "formulas": "ZBL, Kr–C and Molière aren't calculations of this pair. They're the general screened Coulomb formulas that simulators of sputtering and implantation use, with the last two on Firsov's screening length, as in SDTrimSP's manual (Mutzke et al., report IPP 2019-02).", "numerical_checks": "A sample of 89 pairs was searched again, about twice as widely. Atoms with open d shells are the hardest to search, and there is one such atom in 39 of those pairs, and two in 14. Of the sample's 1845 distances, the second search was over 0.05 eV lower at 5 (at worst by 0.08 eV, for Mg–La at 2.2 Å, or 4% of its energy of 2.11 eV), and the first at 4 (at worst by 0.12 eV, for Br–Zr at 2 Å, or 7.1% of its energy of -1.67 eV). At 24 test geometries of 12 pairs, a much finer grid, exact integrals on the same density, and dropping fewer nearly dependent functions each moved r²SCAN's repulsion by at most 0.004 eV, and at most 0.7%.", "lab_check": "This sort of pair hasn't been checked against measurements, which we have only for pairs of noble gases. Pairs of noble gases missed our check against 26 curves of 14 pairs, which were fitted to the scattering of fast beams between 1954 and 1974, and mostly come from one review (Leonas, Sov. Phys. Usp. 15, 266 (1973)). At the middles of those curves, from 0.4 to 78 eV, r²SCAN's closest approach is off by a mean 5.4% (the mark was 5%, the signed mean is +3.7% and the worst 13%), CCSD(T)'s by 5.4% and the ZBL formula's by 9.7%. In its changes between pairs, of a mean 0.61 Å, r²SCAN is off by 21% (the mark was a third), with the right sign in 219 of the 222 over 0.1 Å.", "doubts": ["All the methods lack spin–orbit coupling, which is strong in Os. In rough tests of six pairs with W, Pt, Pb or Bi (smeared r²SCAN without spin, in the double-zeta basis), it raised the repulsion by 8 to 48% at 2 to 5 eV, and moved it by up to 5% near 35 eV, and by at most 0.6% over 200 eV. So the last few eV are probably too low, and the free atom's spin needn't be the real one's.", "Some of these results are doubtful; see the notes after them."], "free_atoms_in_r²SCAN": {"Cr": {"spin": 6, "highest_filled_level_eV": -3.82}, "Os": {"spin": 4, "highest_filled_level_eV": -5.02}}, "energies_eV": [{"distance_Å": 0.3, "r²SCAN": 10084.1, "LDA": 10063.5, "PBE0": 10078.9, "ωB97M-V": 10083.1, "Hartree–Fock": 10089.0, "ZBL": 10958.2, "Kr–C": 10140.2, "Molière": 10848.9}, {"distance_Å": 0.35, "r²SCAN": 6712.2, "LDA": 6694.6, "PBE0": 6708.4, "ωB97M-V": 6712.0, "Hartree–Fock": 6719.0, "ZBL": 7328.1, "Kr–C": 6750.8, "Molière": 7566.0}, {"distance_Å": 0.4, "r²SCAN": 4561.3, "LDA": 4546.5, "PBE0": 4558.6, "ωB97M-V": 4560.8, "Hartree–Fock": 4568.3, "MP2": 4556.9, "CCSD(T)": 4559.6, "ZBL": 5072.9, "Kr–C": 4642.3, "Molière": 5439.1}, {"distance_Å": 0.45, "r²SCAN": 3183.6, "LDA": 3171.7, "PBE0": 3181.7, "ωB97M-V": 3183.6, "Hartree–Fock": 3188.9, "MP2": 3179.1, "CCSD(T)": 3181.7, "ZBL": 3610.1, "Kr–C": 3277.1, "Molière": 3995.2}, {"distance_Å": 0.5, "r²SCAN": 2284.4, "LDA": 2274.4, "PBE0": 2282.9, "ωB97M-V": 2284.7, "Hartree–Fock": 2289.5, "MP2": 2279.9, "CCSD(T)": 2282.7, "ZBL": 2627.5, "Kr–C": 2364.1, "Molière": 2981.5}, {"distance_Å": 0.6, "r²SCAN": 1242.6, "LDA": 1234.8, "PBE0": 1242.0, "ωB97M-V": 1243.6, "Hartree–Fock": 1249.4, "MP2": 1238.6, "CCSD(T)": 1242.0, "ZBL": 1466.6, "Kr–C": 1295.9, "Molière": 1717.0}, {"distance_Å": 0.7, "r²SCAN": 686.9, "LDA": 680.6, "PBE0": 686.5, "ωB97M-V": 687.5, "Hartree–Fock": 693.0, "MP2": 682.5, "CCSD(T)": 685.6, "ZBL": 862.8, "Kr–C": 749.1, "Molière": 1020.0}, {"distance_Å": 0.8, "r²SCAN": 384.2, "LDA": 379.3, "PBE0": 384.1, "ωB97M-V": 384.8, "Hartree–Fock": 390.0, "MP2": 380.2, "CCSD(T)": 383.1, "ZBL": 527.8, "Kr–C": 450.0, "Molière": 619.2}, {"distance_Å": 0.9, "r²SCAN": 220.4, "LDA": 216.3, "PBE0": 220.5, "ωB97M-V": 221.0, "Hartree–Fock": 226.6, "MP2": 216.6, "CCSD(T)": 219.7, "ZBL": 333.0, "Kr–C": 278.1, "Molière": 382.0}, {"distance_Å": 1.0, "r²SCAN": 128.6, "LDA": 124.9, "PBE0": 128.9, "ωB97M-V": 129.3, "Hartree–Fock": 135.7, "MP2": 124.5, "CCSD(T)": 128.2, "ZBL": 215.5, "Kr–C": 175.5, "Molière": 238.6}, {"distance_Å": 1.1, "r²SCAN": 75.12, "LDA": 71.39, "PBE0": 75.44, "ωB97M-V": 75.78, "Hartree–Fock": 82.81, "MP2": 70.38, "CCSD(T)": 74.97, "ZBL": 142.6, "Kr–C": 112.5, "Molière": 150.6}, {"distance_Å": 1.2, "r²SCAN": 42.69, "LDA": 39.11, "PBE0": 43.16, "ωB97M-V": 43.48, "Hartree–Fock": 51.1, "MP2": 37.91, "CCSD(T)": 42.53, "ZBL": 96.2, "Kr–C": 73.03, "Molière": 95.79}, {"distance_Å": 1.3, "r²SCAN": 23.15, "LDA": 19.67, "PBE0": 23.81, "ωB97M-V": 24.14, "Hartree–Fock": 32.1, "MP2": 18.32, "CCSD(T)": 23.06, "ZBL": 66.09, "Kr–C": 47.84, "Molière": 61.37}, {"distance_Å": 1.4, "r²SCAN": 11.66, "LDA": 8.142, "PBE0": 12.48, "ωB97M-V": 12.89, "Hartree–Fock": 20.63, "MP2": 7.85, "CCSD(T)": 11.8, "ZBL": 46.16, "Kr–C": 31.58, "Molière": 39.56}, {"distance_Å": 1.5, "r²SCAN": 5.089, "LDA": 1.711, "PBE0": 5.819, "ωB97M-V": 6.268, "Hartree–Fock": 14.02, "MP2": 1.056, "CCSD(T)": 5.276, "ZBL": 32.72, "Kr–C": 20.97, "Molière": 25.63}, {"distance_Å": 1.6, "r²SCAN": 1.357, "LDA": -2.014, "PBE0": 2.155, "ωB97M-V": 2.635, "Hartree–Fock": 9.94, "MP2": -2.837, "CCSD(T)": 1.533, "ZBL": 23.51, "Kr–C": 14.0, "Molière": 16.68}, {"distance_Å": 1.8, "r²SCAN": -1.413, "LDA": -4.283, "PBE0": -0.425, "ωB97M-V": 0.121, "Hartree–Fock": 5.045, "MP2": -2.526, "CCSD(T)": -1.162, "ZBL": 12.58, "Kr–C": 6.316, "Molière": 7.141}, {"distance_Å": 2.0, "r²SCAN": -2.091, "LDA": -4.313, "PBE0": -1.3, "ωB97M-V": -0.811, "Hartree–Fock": 2.686, "MP2": -0.616, "CCSD(T)": -1.764, "ZBL": 7.002, "Kr–C": 2.888, "Molière": 3.096}], "closest_approach": {"about": "The turning point of a head-on collision with that energy in the centre-of-mass frame, by interpolating each method's energies.", "values": [{"energy_eV": 1, "distance_Å": {"r²SCAN": 1.616, "LDA": 1.515, "PBE0": 1.662, "ωB97M-V": 1.702, "MP2": 1.501, "CCSD(T)": 1.624, "ZBL": 2.737, "Kr–C": 2.275, "Molière": 2.274}, "formulas'_errors_in_%_of_r²SCAN's_distance": {"ZBL": 69.4, "Kr–C": 40.8, "Molière": 40.8}, "of_the_methods_but_Hartree–Fock": {"spread_in_%_of_r²SCAN's_distance": 12.4, "against_ZBL": "all stop the atoms closer together"}}, {"energy_eV": 3, "distance_Å": {"r²SCAN": 1.547, "LDA": 1.475, "PBE0": 1.569, "ωB97M-V": 1.585, "Hartree–Fock": 1.964, "MP2": 1.466, "CCSD(T)": 1.552, "ZBL": 2.309, "Kr–C": 1.99, "Molière": 2.008}, "formulas'_errors_in_%_of_r²SCAN's_distance": {"ZBL": 49.2, "Kr–C": 28.6, "Molière": 29.8}, "of_the_methods_but_Hartree–Fock": {"spread_in_%_of_r²SCAN's_distance": 7.7, "against_ZBL": "all stop the atoms closer together"}}, {"energy_eV": 10, "distance_Å": {"r²SCAN": 1.421, "LDA": 1.379, "PBE0": 1.431, "ωB97M-V": 1.437, "Hartree–Fock": 1.598, "MP2": 1.376, "CCSD(T)": 1.423, "ZBL": 1.877, "Kr–C": 1.684, "Molière": 1.72}, "formulas'_errors_in_%_of_r²SCAN's_distance": {"ZBL": 32.1, "Kr–C": 18.6, "Molière": 21.1}, "of_the_methods_but_Hartree–Fock": {"spread_in_%_of_r²SCAN's_distance": 4.3, "against_ZBL": "all stop the atoms closer together"}}, {"energy_eV": 30, "distance_Å": {"r²SCAN": 1.259, "LDA": 1.241, "PBE0": 1.262, "ωB97M-V": 1.264, "Hartree–Fock": 1.315, "MP2": 1.234, "CCSD(T)": 1.258, "ZBL": 1.526, "Kr–C": 1.412, "Molière": 1.464}, "formulas'_errors_in_%_of_r²SCAN's_distance": {"ZBL": 21.2, "Kr–C": 12.2, "Molière": 16.3}, "of_the_methods_but_Hartree–Fock": {"spread_in_%_of_r²SCAN's_distance": 2.4, "against_ZBL": "all stop the atoms closer together"}}, {"energy_eV": 100, "distance_Å": {"r²SCAN": 1.047, "LDA": 1.04, "PBE0": 1.048, "ωB97M-V": 1.048, "Hartree–Fock": 1.061, "MP2": 1.039, "CCSD(T)": 1.047, "ZBL": 1.19, "Kr–C": 1.127, "Molière": 1.19}, "formulas'_errors_in_%_of_r²SCAN's_distance": {"ZBL": 13.6, "Kr–C": 7.6, "Molière": 13.7}, "of_the_methods_but_Hartree–Fock": {"spread_in_%_of_r²SCAN's_distance": 0.9, "against_ZBL": "all stop the atoms closer together"}}, {"energy_eV": 300, "distance_Å": {"r²SCAN": 0.844, "LDA": 0.841, "PBE0": 0.844, "ωB97M-V": 0.844, "Hartree–Fock": 0.848, "MP2": 0.842, "CCSD(T)": 0.844, "ZBL": 0.923, "Kr–C": 0.884, "Molière": 0.951}, "formulas'_errors_in_%_of_r²SCAN's_distance": {"ZBL": 9.4, "Kr–C": 4.7, "Molière": 12.7}, "of_the_methods_but_Hartree–Fock": {"spread_in_%_of_r²SCAN's_distance": 0.4, "against_ZBL": "all stop the atoms closer together"}}, {"energy_eV": 1000, "distance_Å": {"r²SCAN": 0.636, "LDA": 0.635, "PBE0": 0.636, "ωB97M-V": 0.637, "Hartree–Fock": 0.638, "MP2": 0.636, "CCSD(T)": 0.636, "ZBL": 0.671, "Kr–C": 0.646, "Molière": 0.704}, "formulas'_errors_in_%_of_r²SCAN's_distance": {"ZBL": 5.5, "Kr–C": 1.6, "Molière": 10.6}, "of_the_methods_but_Hartree–Fock": {"spread_in_%_of_r²SCAN's_distance": 0.2, "against_ZBL": "all stop the atoms closer together"}}, {"energy_eV": 3000, "distance_Å": {"r²SCAN": 0.4587, "LDA": 0.4581, "PBE0": 0.4586, "ωB97M-V": 0.4587, "Hartree–Fock": 0.4589, "MP2": 0.4585, "CCSD(T)": 0.4586, "ZBL": 0.4787, "Kr–C": 0.4632, "Molière": 0.4989}, "formulas'_errors_in_%_of_r²SCAN's_distance": {"ZBL": 4.4, "Kr–C": 1.0, "Molière": 8.8}, "of_the_methods_but_Hartree–Fock": {"spread_in_%_of_r²SCAN's_distance": 0.1, "against_ZBL": "all stop the atoms closer together"}}]}, "momentum_transfer_cross_section": {"about": "The classical scattering integral of 1 − cos θ over the impact area, at that energy in the centre-of-mass frame, by our own quadrature. A calculated curve counts only where it's positive, so the pair's attraction is left out. The nuclear stopping is the energy that the moving atom loses to one at rest, integrated over the impact area, and so is that area times half its loss in a head-on collision. It's for the elements' mean masses, and leaves out electronic stopping.", "values": [{"energy_eV": 100, "area_Å²": {"r²SCAN": 3.9, "LDA": 3.85, "PBE0": 3.9, "ωB97M-V": 3.9, "MP2": 3.83, "CCSD(T)": 3.9, "ZBL": 5.16, "Kr–C": 4.58, "Molière": 5.04}, "formulas'_errors_in_%_of_r²SCAN's_area": {"ZBL": 32.3, "Kr–C": 17.4, "Molière": 29.2}, "nuclear_stopping": {"Cr on Os": {"energy_in_the_laboratory_eV": 127, "eV_Å²": {"r²SCAN": 167.0, "ZBL": 222.0}}, "Os on Cr": {"energy_in_the_laboratory_eV": 466, "eV_Å²": {"r²SCAN": 613.0, "ZBL": 810.0}}}}, {"energy_eV": 300, "area_Å²": {"r²SCAN": 2.61, "LDA": 2.59, "PBE0": 2.61, "ωB97M-V": 2.61, "MP2": 2.59, "CCSD(T)": 2.6, "ZBL": 3.18, "Kr–C": 2.9, "Molière": 3.31}, "formulas'_errors_in_%_of_r²SCAN's_area": {"ZBL": 21.9, "Kr–C": 11.2, "Molière": 27.0}, "nuclear_stopping": {"Cr on Os": {"energy_in_the_laboratory_eV": 382, "eV_Å²": {"r²SCAN": 336.0, "ZBL": 409.0}}, "Os on Cr": {"energy_in_the_laboratory_eV": 1398, "eV_Å²": {"r²SCAN": 1230.0, "ZBL": 1500.0}}}}, {"energy_eV": 1000, "area_Å²": {"r²SCAN": 1.53, "LDA": 1.53, "PBE0": 1.53, "ωB97M-V": 1.53, "MP2": 1.53, "CCSD(T)": 1.53, "ZBL": 1.74, "Kr–C": 1.61, "Molière": 1.9}, "formulas'_errors_in_%_of_r²SCAN's_area": {"ZBL": 13.5, "Kr–C": 5.0, "Molière": 23.9}, "nuclear_stopping": {"Cr on Os": {"energy_in_the_laboratory_eV": 1273, "eV_Å²": {"r²SCAN": 658.0, "ZBL": 747.0}}, "Os on Cr": {"energy_in_the_laboratory_eV": 4659, "eV_Å²": {"r²SCAN": 2410.0, "ZBL": 2730.0}}}}, {"energy_eV": 3000, "area_Å²": {"r²SCAN": 0.844, "LDA": 0.841, "PBE0": 0.843, "ωB97M-V": 0.844, "MP2": 0.843, "CCSD(T)": 0.843, "ZBL": 0.922, "Kr–C": 0.86, "Molière": 1.01}, "formulas'_errors_in_%_of_r²SCAN's_area": {"ZBL": 9.3, "Kr–C": 1.9, "Molière": 20.3}, "nuclear_stopping": {"Cr on Os": {"energy_in_the_laboratory_eV": 3820, "eV_Å²": {"r²SCAN": 1090.0, "ZBL": 1190.0}}, "Os on Cr": {"energy_in_the_laboratory_eV": 13976, "eV_Å²": {"r²SCAN": 3970.0, "ZBL": 4340.0}}}}]}, "electronic_states": {"about": "In r²SCAN. The screening is the energy as a share of the bare nuclei's repulsion. The spin is the excess of electrons with one spin over those with the other, or 2S. Where S² is well over S(S + 1), the determinant mixes several spin states, and its spin needn't be the true ground state's. Other methods' spins are given where their lowest configuration's differs. A dipole is positive if the second atom's end is. The next configuration's energy is over the lowest's, and is given only where one that was run lies within 1 eV. It has to differ in its numbers of σ, π, δ or φ electrons, or of doubly filled orbitals.", "values": [{"distance_Å": 0.3, "screening": 0.115, "electrons": "35 σ, 42 π, 19 δ, 4 φ", "spin": 4, "S²": 6.02, "highest_filled_level_eV": -4.5, "dipole_D": 0.02, "next_configuration_eV": 0.05, "starts_tried": 20}, {"distance_Å": 0.35, "screening": 0.0894, "electrons": "35 σ, 42 π, 19 δ, 4 φ", "spin": 4, "S²": 6.01, "highest_filled_level_eV": -6.02, "dipole_D": 0.78, "next_configuration_eV": 0.63, "starts_tried": 19}, {"distance_Å": 0.4, "screening": 0.0695, "electrons": "36 σ, 40 π, 20 δ, 4 φ", "spin": 0, "S²": 0.0, "highest_filled_level_eV": -4.79, "dipole_D": -2.2, "next_configuration_eV": 0.72, "starts_tried": 18}, {"distance_Å": 0.45, "screening": 0.0545, "electrons": "37 σ, 40 π, 19 δ, 4 φ", "spin": 2, "S²": 2.0, "highest_filled_level_eV": -3.74, "dipole_D": 0.74, "spin_in_other_methods": {"Hartree–Fock": 4, "MP2": 4}, "next_configuration_eV": 0.22, "starts_tried": 30}, {"distance_Å": 0.5, "screening": 0.0435, "electrons": "36 σ, 42 π, 18 δ, 4 φ", "spin": 4, "S²": 6.01, "highest_filled_level_eV": -3.61, "dipole_D": -1.32, "next_configuration_eV": 0.37, "starts_tried": 24}, {"distance_Å": 0.6, "screening": 0.0284, "electrons": "36 σ, 42 π, 18 δ, 4 φ", "spin": 4, "S²": 6.01, "highest_filled_level_eV": -2.87, "dipole_D": -0.33, "next_configuration_eV": 0.48, "starts_tried": 28}, {"distance_Å": 0.7, "screening": 0.0183, "electrons": "38 σ, 42 π, 16 δ, 4 φ", "spin": 2, "S²": 2.07, "highest_filled_level_eV": -4.45, "dipole_D": -1.91, "next_configuration_eV": 0.63, "starts_tried": 21}, {"distance_Å": 0.8, "screening": 0.0117, "electrons": "38 σ, 42 π, 16 δ, 4 φ", "spin": 2, "S²": 2.05, "highest_filled_level_eV": -4.18, "dipole_D": -1.59, "next_configuration_eV": 0.9, "starts_tried": 20}, {"distance_Å": 0.9, "screening": 0.00755, "electrons": "38 σ, 42 π, 16 δ, 4 φ", "spin": 2, "S²": 2.05, "highest_filled_level_eV": -4.19, "dipole_D": -1.56, "next_configuration_eV": 0.78, "starts_tried": 18}, {"distance_Å": 1.0, "screening": 0.0049, "electrons": "38 σ, 42 π, 16 δ, 4 φ", "spin": 2, "S²": 2.06, "highest_filled_level_eV": -4.2, "dipole_D": -1.6, "next_configuration_eV": 0.43, "starts_tried": 19}, {"distance_Å": 1.1, "screening": 0.00315, "electrons": "38 σ, 41 π, 17 δ, 4 φ", "spin": 2, "S²": 2.04, "highest_filled_level_eV": -3.38, "dipole_D": -1.78, "next_configuration_eV": 0.15, "starts_tried": 23}, {"distance_Å": 1.2, "screening": 0.00195, "electrons": "39 σ, 40 π, 17 δ, 4 φ", "spin": 2, "S²": 2.01, "highest_filled_level_eV": -3.44, "dipole_D": -0.1, "next_configuration_eV": 0.12, "starts_tried": 32}, {"distance_Å": 1.3, "screening": 0.00115, "electrons": "39 σ, 40 π, 17 δ, 4 φ", "spin": 2, "S²": 2.01, "highest_filled_level_eV": -3.55, "dipole_D": -0.17, "next_configuration_eV": 0.42, "starts_tried": 36}, {"distance_Å": 1.4, "screening": 0.000622, "electrons": "39 σ, 40 π, 17 δ, 4 φ", "spin": 2, "S²": 2.01, "highest_filled_level_eV": -3.65, "dipole_D": -0.19, "spin_in_other_methods": {"MP2": 0}, "next_configuration_eV": 0.35, "starts_tried": 32}, {"distance_Å": 1.5, "screening": 0.000291, "electrons": "39 σ, 40 π, 17 δ, 4 φ", "spin": 2, "S²": 2.02, "highest_filled_level_eV": -3.76, "dipole_D": -0.21, "spin_in_other_methods": {"MP2": 0}, "next_configuration_eV": 0.14, "starts_tried": 37}, {"distance_Å": 1.6, "screening": 8.27e-05, "electrons": "38 σ, 40 π, 18 δ, 4 φ", "spin": 2, "S²": 2.09, "highest_filled_level_eV": -3.52, "dipole_D": -1.44, "spin_in_other_methods": {"MP2": 0}, "next_configuration_eV": 0.94, "starts_tried": 36}, {"distance_Å": 1.8, "screening": -9.68e-05, "electrons": "39 σ, 40 π, 17 δ, 4 φ", "spin": 2, "S²": 2.86, "highest_filled_level_eV": -3.97, "dipole_D": -0.94, "spin_in_other_methods": {"MP2": 0}, "next_configuration_eV": 0.49, "starts_tried": 40}, {"distance_Å": 2.0, "screening": -0.000159, "electrons": "39 σ, 40 π, 17 δ, 4 φ", "spin": 2, "S²": 3.57, "highest_filled_level_eV": -3.97, "dipole_D": -1.65, "next_configuration_eV": 0.24, "starts_tried": 39}]}, "convergence_with_the_basis": [{"distance_Å": 0.45, "r²SCAN_eV": {"double_zeta": 3221.6, "triple_zeta": 3183.6, "quadruple_zeta": 3180.2}, "triple_over_quadruple_in_%": 0.1}, {"distance_Å": 0.8, "r²SCAN_eV": {"double_zeta": 393.9, "triple_zeta": 384.2, "quadruple_zeta": 382.7}, "triple_over_quadruple_in_%": 0.4}, {"distance_Å": 1.3, "r²SCAN_eV": {"double_zeta": 23.73, "triple_zeta": 23.15, "quadruple_zeta": 22.99}, "triple_over_quadruple_in_%": 0.7}, {"distance_Å": 1.5, "r²SCAN_eV": {"double_zeta": 5.295, "triple_zeta": 5.089, "quadruple_zeta": 5.026}, "triple_over_quadruple_in_%": 1.3}], "against_VASP": {"about": "How close VASP's PAW files can come. These are other runs than those above: r²SCAN without spin and with Fermi smearing of 0.3 eV, for the pair and its atoms, so that both codes treat spin and occupations alike. The values are free energies. VASP had its PBE-made files, a cubic box of 11 Å and the stated cutoff. Its error is against PySCF with all electrons, and includes those of its frozen cores, its overlapping spheres, its cutoff and its box, and that of PySCF's basis. The box's reached 3.5% in tests with Cs, at 3 eV. VASP's error is given as a percentage only where the all-electron repulsion is over 3 eV. A null is a run that didn't converge or finish, as VASP's may not where its spheres overlap far.", "values": [{"distance_Å": 1.0, "all_electrons_eV": 122.1, "VASP_eV": {"Cr and Os at 400 eV": 42.19, "Cr_pv and Os_pv at 400 eV": 147.6, "Cr_sv_GW and Os_sv_GW at 900 eV": 156.2}, "error_in_%": {"Cr and Os at 400 eV": -65.5, "Cr_pv and Os_pv at 400 eV": 20.8, "Cr_sv_GW and Os_sv_GW at 900 eV": 27.9}}, {"distance_Å": 1.1, "all_electrons_eV": 68.27, "VASP_eV": {"Cr and Os at 400 eV": 21.04, "Cr_pv and Os_pv at 400 eV": 87.21, "Cr_sv_GW and Os_sv_GW at 900 eV": 87.03}, "error_in_%": {"Cr and Os at 400 eV": -69.2, "Cr_pv and Os_pv at 400 eV": 27.8, "Cr_sv_GW and Os_sv_GW at 900 eV": 27.5}}, {"distance_Å": 1.2, "all_electrons_eV": 35.96, "VASP_eV": {"Cr and Os at 400 eV": 8.982, "Cr_pv and Os_pv at 400 eV": 49.52, "Cr_sv_GW and Os_sv_GW at 900 eV": 44.78}, "error_in_%": {"Cr and Os at 400 eV": -75.0, "Cr_pv and Os_pv at 400 eV": 37.7, "Cr_sv_GW and Os_sv_GW at 900 eV": 24.5}}, {"distance_Å": 1.3, "all_electrons_eV": 16.56, "VASP_eV": {"Cr and Os at 400 eV": 2.279, "Cr_pv and Os_pv at 400 eV": 25.47, "Cr_sv_GW and Os_sv_GW at 900 eV": 20.12}, "error_in_%": {"Cr and Os at 400 eV": -86.2, "Cr_pv and Os_pv at 400 eV": 53.8, "Cr_sv_GW and Os_sv_GW at 900 eV": 21.5}}, {"distance_Å": 1.4, "all_electrons_eV": 5.097, "VASP_eV": {"Cr and Os at 400 eV": -2.003, "Cr_pv and Os_pv at 400 eV": 10.61, "Cr_sv_GW and Os_sv_GW at 900 eV": 6.443}, "error_in_%": {"Cr and Os at 400 eV": -139.3, "Cr_pv and Os_pv at 400 eV": 108.1, "Cr_sv_GW and Os_sv_GW at 900 eV": 26.4}}, {"distance_Å": 1.5, "all_electrons_eV": -1.474, "VASP_eV": {"Cr and Os at 400 eV": -4.935, "Cr_pv and Os_pv at 400 eV": 1.822, "Cr_sv_GW and Os_sv_GW at 900 eV": -0.882}}, {"distance_Å": 1.6, "all_electrons_eV": -5.068, "VASP_eV": {"Cr and Os at 400 eV": -6.715, "Cr_pv and Os_pv at 400 eV": -3.118, "Cr_sv_GW and Os_sv_GW at 900 eV": -4.739}}, {"distance_Å": 1.8, "all_electrons_eV": -7.575, "VASP_eV": {"Cr and Os at 400 eV": -7.971, "Cr_pv and Os_pv at 400 eV": -6.897, "Cr_sv_GW and Os_sv_GW at 900 eV": -7.457}}, {"distance_Å": 2.0, "all_electrons_eV": null, "VASP_eV": {"Cr and Os at 400 eV": -7.485, "Cr_pv and Os_pv at 400 eV": -7.114, "Cr_sv_GW and Os_sv_GW at 900 eV": -7.303}}, {"distance_Å": 2.2, "all_electrons_eV": -6.284, "VASP_eV": {"Cr and Os at 400 eV": -6.326, "Cr_pv and Os_pv at 400 eV": -6.173, "Cr_sv_GW and Os_sv_GW at 900 eV": -6.247}}]}, "notes_on_the_results": {"doubts": ["At 1.4, 1.5, 1.6 Å a coupled-cluster amplitude is over 0.25, so one determinant describes the pair poorly, and MP2 and CCSD(T) are less sure there.", "At 1.2, 1.3, 1.4, 1.5, 1.6 Å MP2 is over 1.5 eV and over 10% from CCSD(T), so its second order isn't enough there."]}, "run_times": ["a free atom's levels in PySCF, in r²SCAN and then Hartree–Fock, to choose its frozen core, 2 runs (1 atoms): 7 to 20 s each on 16 vCPUs (AMD EPYC).", "all-electron runs of a free atom in PySCF: a search of its configurations in r²SCAN, and then LDA, PBE0, ωB97M-V, Hartree–Fock, MP2 and CCSD(T), 2 runs (1 atoms): 36 to 469 s each on 16 vCPUs (AMD EPYC, Intel Xeon).", "all-electron runs of the pair at each distance in PySCF: a search of its configurations in r²SCAN, and then LDA, PBE0, ωB97M-V, Hartree–Fock, MP2 and CCSD(T) (2 atoms): 21,517 s on 32 vCPUs (Intel Xeon).", "a search of the pair's configurations, in all-electron Hartree–Fock in PySCF (2 atoms): 6,607 s on 16 vCPUs (AMD EPYC).", "all-electron runs of a free atom in PySCF, from each high-spin filling of its s and d orbitals: r²SCAN, LDA, PBE0, ωB97M-V, Hartree–Fock, MP2 and CCSD(T), 2 runs (1 atoms): 90 to 828 s each on 16 vCPUs (AMD EPYC).", "all-electron r²SCAN single points without spin in PySCF, of the pair and its atoms (2 atoms): 441 s on 16 vCPUs (Intel Xeon)."]}